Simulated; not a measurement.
{"formula": "ZnAl2GeN4", "space_group": "I-42m", "property": "point defect", "of": {"defect": "Si on Al's site"}, "method": {"name": "DD-RSH-CAM supercell at one k-point, with the atoms held where r²SCAN left them after a search in PBEsol, and corrected for its size", "program": "VASP 6.6.1, with our DFT code for the band gap and the permittivities, and pydefect 0.10.1 for the correction", "known_error": "Seventeen donors' levels were 0.19 eV from measured ones on average, but the six deeper than 0.1 eV were 0.4 off and the worst 1.7."}, "notes": ["Charges from +1 to −1 were calculated, in a supercell of 80 atoms whose images lie 9.8 Å apart. There, at one mean-value k-point, away from Γ, VASP relaxed ten defect structures with PBEsol, and then, with r²SCAN, the best at each charge that the defect held. A relaxation stops, often at its first step in the second functional, once it is predicted to gain under 4 meV more in the first or 8 meV in the second, and that gain is counted. One that runs out of steps may have up to 50 meV left. The size correction (after Kumagai and Oba) uses a static permittivity of 8.8 to 9.0 by axis.", "Only the nearest neighbours are listed, so longer bonds may be left out.", "A shallow level's depth isn't the hybrid's own, since the model takes its mass and permittivity from the study in r²SCAN.", "The remaining notes are on the crystal's structure and ground state.", "The gap in r²SCAN is typically 20 to 30% too narrow, by our tests."], "values": {"host_band_gap_eV": 4.88, "stable_charges": [1, 0], "transition_levels": [{"charges": "+1/0", "above_valence_band_eV": 4.83, "below_conduction_band_eV": 0.05, "kind": "shallow donor"}]}, "structure": {"cell": {"a": 4.462, "c": 8.725}, "sites": [["Zn", "2a", 0, 0, 0], ["Al", "4d", 0, 0.5, 0.25], ["Ge", "2b", 0, 0, 0.5], ["N", "8i", 0.2334, 0.2334, 0.3693]], "relaxed_in": "r²SCAN", "starting_structure": "a calculated one from the Alexandria database"}, "ground_state": {"method": "r²SCAN", "program": "our DFT code", "energy_above_hull_meV_per_atom": 9, "magnetic_order": "none"}, "notes_on_the_results": {"notes": ["VASP then ran DD-RSH-CAM on three of the defect's structures and on the perfect cell, with the atoms held. Those are the states that were stable in r²SCAN or might become so, and the hybrid hasn't tested any other charge. The valence-band top is the perfect cell's highest level, moved by r²SCAN's step from its k-point to the true top, and the gap of 4.9 eV is DD-RSH-CAM's by our DFT code. DD-RSH-CAM's share of exact exchange falls from 100% at short range to 21% at long range, which is the inverse of the crystal's electronic permittivity, and is half way between at 0.3 Å.", "As the Fermi level rises through the gap, the defect's charge goes from +1 to 0. (+1/0) is shallow: no deeper state of its electron was found, and a hydrogen-like model with a calculated band mass of 0.28 free-electron masses binds it by roughly 0.049 eV. No negative state was found to be stable in the gap.", "Counting from the valence-band top, the study from r²SCAN's energies, in HSE06's gap of 4.2 eV, has (+1/0) shallow, about 0.049 eV from the conduction-band bottom by a hydrogen-like model.", "At a charge of +1, it has 4 N at 1.78 Å, where Al had 4 N at 1.89 Å.", "In DD-RSH-CAM some of the charge is in a band at a charge of 0, so that state is left out.", "At a charge of −1 the extra electrons spread widely from each of the search's usual starting structures that settled in PBEsol, whose conduction band lies too low. So three distorted starting structures were relaxed again at a k-point where that band lies 0.87 eV higher. The lowest structure that kept those electrons localised was relaxed in r²SCAN at the usual k-point, and kept them there too.", "These further numbers aren't settled. A state at a charge of 0 isn't counted, since some of the charge is in a band. If it is counted, then by DD-RSH-CAM's own states, at +1, 0 and −1, (+1/0) lies 0.10 eV inside the conduction band. The energy of so spread an electron depends on the cell. At its one k-point, the perfect crystal's lowest empty level lies 0.74 eV above the conduction-band bottom, and the electron gains up to 0.39 eV by exchange with itself."]}, "run_times": {"this_property": ["Our DFT code, r²SCAN DFPT permittivity and Born charges with their ground state (8 atoms, 5×5×5 k-mesh, further k-points of its own for the field's response): 11 s on 4 vCPUs (Intel Xeon Platinum 8375C).", "Our DFT code, RPA@r²SCAN dielectric matrix at one q-point with its ground state (8 atoms, 9 k-points, 779 empty bands, 150 eV screening cutoff): 17 s on 4 vCPUs (Intel Xeon).", "Our DFT code, DD-RSH-CAM single point (8 atoms, 75 k-points): 7 s on 16 vCPUs (AMD EPYC).", "Our DFT code, r²SCAN single point (8 atoms, 5×5×5 k-mesh): 6 s on 4 vCPUs (Intel Xeon Platinum 8259CL).", "Our DFT code, HSE06 single point (8 atoms, 75 k-points): 10 s on 16 vCPUs (AMD EPYC).", "Our DFT code, r²SCAN single point with band energies (8 atoms, 245 k-points, bands at 4 k-points): 5 s on 4 vCPUs (Intel Xeon 6975P-C).", "Our DFT code, r²SCAN DFPT Γ-point phonons, permittivity and Born charges with their ground state (8 atoms, 5×5×5 k-mesh, further k-points of its own for the field's response): 36 s on 4 vCPUs (Intel Xeon Platinum 8375C).", "pydefect, finite-size charge corrections, 12 runs: 2 to 3 s each on 4 vCPUs (AMD EPYC), summing to 25 s.", "Its runs, timed or not, include those on the perfect crystal, and the semilocal search for the defect's structures."]}}